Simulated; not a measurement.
{"formula": "Sc8As3Se4", "space_group": "C2/m", "property": "orbital make-up of the electronic states", "method": {"name": "r²SCAN, with Löwdin's projections of the states", "program": "our DFT code", "known_error": "In our tests on 61 crystals, our DFT code and VASP agreed within 0.05 eV on a centre and 1 point on a share nine times in ten, but another choice of orbitals often changes a share by 10 to 60% of itself, and typically moves a centre by 0.1 eV, or by 0.3 for an early metal's d and 0.7 for a metal's p."}, "notes": ["Our DFT code projects the states on free atoms' orbitals, made orthogonal by Löwdin's method, and our own script averages over energy, so counts and shares are approximate.", "A shell's centre is the mean energy of the middle 80% of its filled states, over all its element's atoms, and its marks are the means around their 10% and 90% points. Its count includes its share of the bonds, so a formally empty shell has one too.", "Energies are from the Fermi level, and states are counted down to −17 eV. A shell may have gaps between its marks, so its centre is a mean and needn't be a level. Weight in a distant band can pull a mark far out, and the centre too.", "Densities of states are of both spins, and are converged to about 5%, except beside narrow peaks and in dips. Those at the Fermi level are averaged over about 0.1 eV, so beside a steep edge they take in its tail.", "The rest of the states lies in shells that aren't named, such as most elements' outer s, or in no orbital, as between the atoms. Most metals' empty p shells aren't projected on, so their neighbours' counts and shares take in part of that weight.", "The d shell of Sc is wide enough to take in part of the neighbours' states, so its weight in the filled states and at the Fermi level can be too high.", "These states are calculated without spin–orbit coupling, which would split Se 4p."], "structure": {"cell": {"a": 10.821, "b": 10.833, "c": 7.646, "beta": 134.86}, "sites": [["Sc", "4g", 0, 0.2448, 0], ["Sc", "4h", 0, 0.2491, 0.5], ["Sc", "4i", 0.2441, 0, 0.4939], ["Sc", "4i", 0.2461, 0, 0.0001], ["As", "2a", 0, 0, 0], ["As", "4f", 0.25, 0.25, 0.5], ["Se", "2b", 0, 0.5, 0], ["Se", "2d", 0, 0.5, 0.5], ["Se", "4e", 0.25, 0.25, 0]], "relaxed_in": "r²SCAN", "starting_structure": "a calculated one from the Alexandria database"}, "values": {"filled_shells": {"Sc 3d": {"electrons_per_atom": 1.9, "centre_eV": -2.88, "lower_mark_eV": null, "upper_mark_eV": -0.3}, "As 4s": {"electrons_per_atom": 1.6, "centre_eV": -11.62, "lower_mark_eV": -12.0, "upper_mark_eV": -10.6}, "As 4p": {"electrons_per_atom": 4.1, "centre_eV": -3.43, "lower_mark_eV": -5.3, "upper_mark_eV": -2.4}, "Se 4p": {"electrons_per_atom": 4.7, "centre_eV": -5.1, "lower_mark_eV": -6.2, "upper_mark_eV": -3.6}}, "states_at_the_fermi_level_per_eV_per_atom": 0.46, "mean_states_per_eV_per_atom_in_ranges_from_the_fermi_level": {"−1.5 to 0 eV": 0.31, "−0.3 to 0 eV": 0.46, "0 to 0.3 eV": 0.38, "0 to 1.5 eV": 0.89}, "shares_at_the_fermi_level_percent": {"Sc 3d": 86, "As 4p": 3, "Se 4p": 3, "the rest": 7}, "states_at_the_fermi_level_per_eV_per_atom_of_its_element": {"Sc 3d": 0.75, "As 4s": 0.003, "As 4p": 0.073, "Se 4p": 0.052}}, "ground_state": {"method": "r²SCAN", "program": "our DFT code", "energy_above_hull_meV_per_atom": 48, "magnetic_order": "none"}, "notes_on_the_results": {"notes": ["Part of Sc 3d lies far down, among the s bands, which pull its lower mark down to −8.0 eV, so that isn't given as a value.", "Within 1.5 eV of the Fermi level the density of states, per eV and atom and averaged over about 0.1 eV, is highest (1.57) at the upper end of that range. Within 1.5 eV of the Fermi level it is lowest (0.020) at the lower end of that range."]}, "run_times": {"this_property": ["Our DFT code, r²SCAN single point with density of states (15 atoms, 252 k-points, 1,452-point k-mesh for the density of states): 74 s on 16 vCPUs (AMD EPYC)."]}}